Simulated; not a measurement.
{"formula": "MgPd4Sn3", "space_group": "I4/mmm", "property": "electric field gradients and quadrupole couplings", "method": {"name": "r²SCAN", "program": "our DFT code", "known_error": "In our tests on 74 crystals, 83 quadrupole couplings of various elements lay typically 10% from the measured ones, and within 25% four times in five, though small ones can be far off."}, "notes": ["The gradients are for atoms at rest. Vzz is the tensor's principal value of largest size. A coupling is the size of eQVzz/h, for the isotope's tabulated quadrupole moment Q (Stone, IAEA, INDC(NDS)-0833, 2021). A site's number counts its element's sites in the structure's order.", "Spin–orbit coupling is left out, which can move the gradients at and beside Sn. In our tests it moved some heavy elements' by next to nothing, and Bi's in Bi₂Se₃ by over half.", "The gradient at Pd is what is left of large parts that cancel. In our repeats of gradients over 0.3 × 10²¹ V/m² that passed our other checks, our DFT code's and VASP's sizes differed by over a quarter at 3 of 36 sites of Pd and 12 of 55 of Pt."], "caution": "Some of these results are doubtful; see the notes after them.", "structure": {"cell": {"a": 4.626, "c": 13.143}, "sites": [["Mg", "2a", 0, 0, 0], ["Pd", "8g", 0, 0.5, 0.1187], ["Sn", "2b", 0, 0, 0.5], ["Sn", "4e", 0, 0, 0.2457]], "relaxed_in": "r²SCAN", "starting_structure": "a calculated one from the Alexandria database"}, "values": {"sites": {"Mg": {"Vzz_1e21_V_per_m2": 0.23, "asymmetry": 0.0, "Vzz_axis": "along c", "isotope": "25Mg", "quadrupole_coupling_size_MHz": 1.11, "highest_NQR_line_MHz": 0.334}, "Pd": {"Vzz_1e21_V_per_m2": 0.82, "asymmetry": 0.95, "isotope": "105Pd", "quadrupole_coupling_size_MHz": 13.2, "highest_NQR_line_MHz": 3.51}, "Sn1": {"Vzz_1e21_V_per_m2": 11.5, "asymmetry": 0.0}, "Sn2": {"Vzz_1e21_V_per_m2": -6.15, "asymmetry": 0.0}}}, "ground_state": {"method": "r²SCAN", "program": "our DFT code", "energy_above_hull_meV_per_atom": 93, "magnetic_order": "none"}, "notes_on_the_results": {"notes": ["At Pd, Sn1 and Sn2, a coarser mesh of k-points may change the gradient by up to a quarter, or by 0.04 × 10²¹ V/m² where it is small.", "Where the asymmetry is near 1, Vzz's sign and axis say little."]}, "run_times": {"this_property": ["Our DFT code, r²SCAN single point with electric field gradients (8 atoms, 3,087 k-points): 12 s on 16 vCPUs (Intel Xeon).", "Our DFT code, r²SCAN single point with electric field gradients (8 atoms, 1,600 k-points): 17 s on 4 vCPUs (AMD EPYC).", "Together these used 4.3 vCPU-minutes."]}}